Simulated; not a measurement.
{"formula": "Ti2CoZn2", "space_group": "I4/mmm", "property": "magnetic ground state among collinear orders", "method": {"name": "r²SCAN", "program": "dft", "known_error": "On metals of V to Ni other than oxides and halides in our tests, it told rightly whether a magnet has a net moment or is an antiferromagnet in 82 of 96, made strong magnets' net moments 14% too large on average, and gave moments to 13 of 22 that have no magnetic order. Its competing phases and elements may have used any of our builds. Put on one zero, their energies agreed within 0.13 meV per atom in nine of ten, but about one magnetic run in fifty ended in another state."}, "notes": ["The moments are spins alone, and a site's is that within a sphere whose radius is about 0.4 of its atom's shortest bond.", "The polarisation is averaged over about 0.1 eV.", "Moments that are too large can reverse the polarisation's sign, as they do in iron.", "r²SCAN puts the magnetic metals Cr, Fe and Co too low in energy beside many of their compounds, so one that has been made can seem unstable, most of all where that element is among its competing phases.", "In our tests r²SCAN made most magnetic metals' net moments too large, a few by over half. A weak moment can be several times too large, and even a large one may not be real."], "caution": "Some of these results are doubtful; see the notes after them.", "values": {"magnetic_order": "ferrimagnetic", "kind_of_order_is_decided_in_this_method": true, "net_moment_μB_per_formula_unit": 1.5, "magnetisation_T": 0.24, "site_moments_μB": {"Ti": [0.56, 0.51], "Co": [1.4, -1.4]}, "spin_polarisation_at_fermi_level_percent": 3, "list_of_orders": [{"order": "the ground state's order (spins opposed in half of the Co–Ti pairs at 2.57 Å, half of the Co–Co pairs at 2.89 Å and none of the Ti–Ti pairs at 5.81 Å)", "energy_meV_per_magnetic_atom": -18.8}, {"order": "parallel spins (0.3 μB on Ti)", "energy_meV_per_magnetic_atom": 0}, {"order": "spins opposed in none of the Co–Ti pairs at 2.57 Å, none of the Co–Co pairs at 2.89 Å and all of the Ti–Ti pairs at 5.81 Å (0.4 μB on Ti)", "energy_meV_per_magnetic_atom": 5.2}]}, "structure": {"cell": {"a": 2.897, "c": 17.085}, "sites": [["Ti", "4e", 0, 0, 0.4084], ["Co", "2a", 0, 0, 0], ["Zn", "4e", 0, 0, 0.2028]], "relaxed_in": "r²SCAN", "starting_structure": "a calculated one from the Alexandria database"}, "ground_state": {"method": "r²SCAN", "program": "dft", "energy_above_hull_meV_per_atom": 117}, "notes_on_the_results": {"notes": ["By their coarse meshes of k-points, the list's energies can be several meV off.", "Spins are opposed in half of the Co–Co pairs at 2.90 Å and in all at 4.10 Å.", "This is the lowest state found from seven collinear starts. The list's distances and energies, per Co, are from rougher runs with fewer k-points, on the structure relaxed from parallel spins. With the two compared states relaxed and with the full k-points, this state lies 27 meV per Co below parallel spins. The list leaves out further states, from +18.7 up.", "In its magnetic order, a distortion strains the crystal by up to 1.0% and shifts atoms by up to 0.03 Å, which is averaged out in the structure that is given."]}}